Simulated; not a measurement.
{"formula": "K2TcI6", "space_group": "P2_1/c", "property": "band gap", "method": {"name": "HSE06, without phonons or spin–orbit coupling", "program": "dft", "known_error": "In our one test on a magnet of a 4d or 5d metal HSE06's gap was about 2 eV wider than the measured one, and in 44 magnetic insulators of 3d metals it missed by 0.7 eV on average."}, "notes": ["Spin–orbit coupling, which is left out, may change this gap.", "Coordinates of k are in the reciprocal axes of the conventional cell.", "The remaining notes are on the crystal's structure and ground state.", "r²SCAN+rVV10 can choose the wrong magnetic order, or give one to a crystal that really has none."], "caution": "The crystal's structure or ground state is in some doubt; see the notes after the results.", "values": {"band_gap_eV": 2.03, "gap_type": "direct", "valence_top_at": "Γ", "conduction_bottom_at": "Γ", "least_direct_gap_eV": 2.03, "band_gap_with_spin_orbit_eV": null}, "structure": {"cell": {"a": 7.715, "b": 7.965, "c": 13.52, "beta": 124.19}, "sites": [["K", "4e", 0.2777, 0.0705, 0.7508], ["Tc", "2a", 0, 0, 0], ["I", "4e", 0.1696, 0.501, 0.7408], ["I", "4e", 0.2216, 0.7128, 0.0288], ["I", "4e", 0.3259, 0.1943, 0.0361]], "relaxed_in": "r²SCAN+rVV10", "starting_structure": "a measured one from the Crystallography Open Database"}, "ground_state": {"method": "r²SCAN+rVV10", "program": "dft", "energy_above_hull_meV_per_atom": 0, "band_gap_eV": 1.35, "band_gap_with_spin_orbit_eV": 1.07, "magnetic_order": "antiferromagnetic"}, "notes_on_the_results": {"notes": ["The conduction bands are as low at the zone-boundary point k = (0, 0, 0.5), to within 0.01 eV.", "HSE06 with spin–orbit coupling isn't set up here for magnets. The change that the coupling makes in r²SCAN+rVV10 would leave a gap of 1.75 eV, but what it does to this partly filled shell there needn't hold in HSE06.", "The remaining notes are on the crystal's structure and ground state.", "An estimate puts this formula's other structure higher. It rests on a stored DFT result in the DFT code's r²SCAN, shifted by a fit to the scale of the DFT code's r²SCAN+rVV10. Only the shift depends on a structure that a learned potential relaxed.", "The ground state's band edges weren't searched for again with spin–orbit coupling, so its gap with that may be too wide."]}, "run_times": {"this_property": ["HSE06 single point with band energies (18 atoms, 12 k-points, bands at 9 k-points, spin-polarised): 62 s on 32 vCPUs (AMD EPYC)."]}}